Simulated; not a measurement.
{"formula": "Rb2RhBr2F4", "space_group": "I4/mmm", "property": "band gap", "method": {"name": "HSE06, without phonons or spin–orbit coupling", "program": "dft", "known_error": "In our one test on a magnet of a 4d or 5d metal HSE06's gap was about 2 eV wider than the measured one, and in 44 magnetic insulators of 3d metals it missed by 0.7 eV on average."}, "notes": ["An atomic sphere holds only a third to three quarters of a 4d or 5d ion's spin.", "Coordinates of k are in the reciprocal axes of the conventional cell.", "The remaining notes are on the crystal's structure and ground state.", "r²SCAN can choose the wrong magnetic order, or give one to a crystal that really has none."], "caution": "The crystal's structure or ground state is in some doubt; see the notes after the results.", "values": {"band_gap_eV": 1.8, "gap_type": "direct", "valence_top_at": "zone-boundary point k = (0, 0, 1)", "conduction_bottom_at": "zone-boundary point k = (0, 0, 1)", "least_direct_gap_eV": 1.8, "sizes_of_the_largest_moments_within_atomic_spheres_μB": {"Rh": 0.65}}, "structure": {"cell": {"a": 6.886, "c": 8.504}, "sites": [["Rb", "4d", 0, 0.5, 0.25], ["Rh", "2a", 0, 0, 0], ["Br", "4e", 0, 0, 0.2919], ["F", "8h", 0.1966, 0.1966, 0]], "relaxed_in": "r²SCAN", "starting_structure": "a calculated one from the Alexandria database"}, "ground_state": {"method": "r²SCAN", "program": "dft", "energy_above_hull_meV_per_atom": 44, "band_gap_eV": 0.39, "magnetic_order": "ferromagnetic", "kind_of_order_is_decided_in_this_method": false}, "notes_on_the_results": {"notes": ["Both edges belong to the minority spin.", "The remaining notes are on the crystal's structure and ground state.", "The magnetic order is undecided, since the lowest states are too close to rank with confidence.", "The gap depends on the order: in r²SCAN and on the same k-points, another state, with opposed spins and no net moment, has a gap that is 0.09 eV wider.", "The ground state leaves out spin–orbit coupling, which is strong on Rh, and can change or remove the moments, and with them the order and any gap."]}, "run_times": {"this_property": ["HSE06 single point with band energies (9 atoms, 45 k-points, bands at 5 k-points, spin-polarised): 21 s on 16 vCPUs (Intel Xeon)."]}}